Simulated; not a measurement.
{"formula": "Mg6ZnSn", "space_group": "P4/mmm", "property": "Bader charges", "method": {"name": "r²SCAN, with Bader's analysis of the density", "program": "our DFT code", "known_error": "In our tests on over 100 crystals, our DFT code's and VASP's mean charges of an element differed by 0.01 e in the median, and by about 0.3 e at most, in perchlorates, where our DFT code's match a calculation with all the electrons."}, "notes": ["Sites are numbered by element in the order of the structure's list, and are given only where an element's atoms differ by 0.05 e or more.", "A Bader charge is not an oxidation state: in a salt it's usually smaller, and in an alloy it also counts how the atoms share the space.", "Our own script averages the atoms' charges, and gives any maximum of the density on a bond between two like atoms of a non-metal or metalloid to those atoms.", "Electrons between the atoms, as in an electride, count as an atom's unless the density has a maximum there.", "The values leave out spin–orbit coupling."], "caution": "The crystal's structure or ground state is in some doubt; see the notes after the results.", "structure": {"cell": {"a": 4.382, "c": 8.757}, "sites": [["Mg", "1a", 0, 0, 0], ["Mg", "1b", 0, 0, 0.5], ["Mg", "4i", 0, 0.5, 0.2392], ["Zn", "1c", 0.5, 0.5, 0], ["Sn", "1d", 0.5, 0.5, 0.5]], "relaxed_in": "r²SCAN", "starting_structure": "a calculated one from the Alexandria database"}, "values": {"mean_charges_e": {"Mg": 1.06, "Zn": -3.02, "Sn": -3.33}, "charges_of_unlike_sites_e": {"Mg1": 0.51, "Mg2": 1.27, "Mg3": 1.14}, "mean_basin_volumes_Å3": {"Mg": 11.3, "Zn": 45.6, "Sn": 54.8}}, "ground_state": {"method": "r²SCAN", "program": "our DFT code", "energy_above_hull_meV_per_atom": 58, "magnetic_order": "none"}, "notes_on_the_results": {"notes": ["The remaining notes are on the crystal's structure and ground state.", "Learned potentials relaxed some other structures of this formula and put them higher, and DFT didn't calculate them, so one may still be lower."]}, "run_times": {"this_property": ["Our DFT code, r²SCAN single point with Bader charges (8 atoms, 512 k-points): 47 s on 4 vCPUs (AMD EPYC)."]}}